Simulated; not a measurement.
{"formula": "SrSi7N10", "space_group": "Pc", "property": "lattice thermal conductivity", "of": {"temperature_K": 600}, "method": {"name": "the phonons' Boltzmann equation with three-phonon, four-phonon and isotope scattering, and wave-like tunnelling between branches, on forces from r²SCAN", "program": "The DFT code, phono3py 4.13 and FourPhonon 1.3, with our own scripts for the force constants", "known_error": "In our test of r²SCAN near 300 K on 44 crystals that are bonded in three dimensions, it lay typically 13% above single crystals' measured values and 50% above polycrystals', and one in ten was off by a factor of 2."}, "notes": ["The crystal is taken as perfectly ordered, and any mixing of its elements on one kind of site, as in a solid solution, would usually lower the conductivity, and greatly if their masses differ widely.", "The conductivity is a mean over directions, for the perfect lattice as it is at 0 K, whether or not that survives to this temperature.", "The force constants were fitted to the forces in 142 randomly displaced supercells, with Born charges found by perturbation theory with r²SCAN.", "The strongest bonds set the cubic forces' share, which says little of a loosely held atom.", "The carriers' medians are weighted by the heat that each mode carries, and that of the free path needn't be the product of the other two. These medians follow whichever modes still carry the heat, so more scattering can raise them.", "Branches are counted from the lowest at each wavevector.", "The phonons' mesh has 125 wavevectors, and a listed mode's share of the heat is that of all its equivalent wavevectors together. The modes nearest Γ also stand for the longer waves that the mesh misses, so their shares, and those of the lowest frequencies, depend on the mesh.", "Tunnelling between branches is in the conductivity, and is left out of the shares of the heat and of the medians.", "Wavevectors q are in the reciprocal axes of the conventional cell.", "The remaining notes are on the crystal's structure and ground state.", "The gap in r²SCAN is typically 20 to 30% too narrow, by our tests."], "values": {"conductivity_W_per_m_K": 2.8, "conductivity_by_axis_W_per_m_K": {"a": 2.6, "b": 2.6, "c": 3.3}, "principal_conductivities_W_per_m_K": [2.5, 2.6, 3.3], "isotopically_pure_conductivity_W_per_m_K": 2.8, "conductivity_in_100_nm_grains_W_per_m_K": 2.7, "conductivity_by_axis_within_one_100_nm_grain_W_per_m_K": {"a": 2.5, "b": 2.5, "c": 3.3}, "frequency_below_which_heat_is_carried_in_100_nm_grains_cm-1": {"50%": 306, "90%": 611}, "percent_of_heat_by_the_lowest_three_branches_in_100_nm_grains": 9, "lattice_thermal_diffusivity_mm2_per_s": 0.97, "isochoric_heat_capacity_MJ_per_m3_K": 2.91, "heat_carriers": {"median_free_path_nm": 2.1, "median_speed_km_per_s": 2.2, "median_lifetime_ps": 1.0, "percent_of_heat_capacity_that_carries_half_the_heat": 7.7}, "frequency_below_which_heat_is_carried_cm-1": {"50%": 299, "90%": 606}, "percent_of_heat_by_frequency_cm-1": {"0 to 100": 14, "100 to 200": 22, "200 to 300": 14, "300 to 400": 17, "400 to 500": 14, "500 to 600": 8, "600 to 700": 6, "over 700": 5}, "percent_of_heat_by_branch": {"1": 1, "2": 1, "3": 8, "4": 3, "5": 0, "6": 1, "7 to 108": 86}, "modes_that_carry_the_most_heat": [{"branch": 3, "at": "q = (0, 1/5, 0)", "equivalent_wavevectors": 2, "frequency_cm-1": 55, "speed_km_per_s": 4.1, "lifetime_ps": 7.4, "percent_of_heat": 2.4}, {"branch": 3, "at": "q = (0, 1/5, 1/5)", "equivalent_wavevectors": 4, "frequency_cm-1": 63, "speed_km_per_s": 3.0, "lifetime_ps": 6.1, "percent_of_heat": 1.7}, {"branch": 9, "at": "q = (1/5, 1/5, 0)", "equivalent_wavevectors": 4, "frequency_cm-1": 154, "speed_km_per_s": 6.5, "lifetime_ps": 1.2, "percent_of_heat": 1.5}, {"branch": 9, "at": "q = (1/5, 0, −1/5)", "equivalent_wavevectors": 2, "frequency_cm-1": 125, "speed_km_per_s": 6.4, "lifetime_ps": 1.7, "percent_of_heat": 1.2}, {"branch": 2, "at": "q = (0, 0, 1/5)", "equivalent_wavevectors": 2, "frequency_cm-1": 40, "speed_km_per_s": 4.7, "lifetime_ps": 4.3, "percent_of_heat": 1.1}, {"branch": 11, "at": "q = (1/5, 0, −2/5)", "equivalent_wavevectors": 2, "frequency_cm-1": 169, "speed_km_per_s": 8.1, "lifetime_ps": 1.2, "percent_of_heat": 1.0}, {"branch": 3, "at": "q = (1/5, 1/5, 0)", "equivalent_wavevectors": 4, "frequency_cm-1": 65, "speed_km_per_s": 3.1, "lifetime_ps": 3.3, "percent_of_heat": 1.0}, {"branch": 4, "at": "q = (1/5, 0, −1/5)", "equivalent_wavevectors": 2, "frequency_cm-1": 71, "speed_km_per_s": 5.5, "lifetime_ps": 1.8, "percent_of_heat": 0.9}], "heat_capacity_weighted_anharmonic_linewidth_percent_of_frequency": 3.2, "cubic_forces_at_classical_thermal_displacements_percent_of_harmonic": 16, "four_phonon_percent_of_heat_carrying_phonons_scattering": 12, "tunnelling_percent_of_conductivity": 40}, "structure": {"cell": {"a": 6.835, "b": 6.729, "c": 9.61, "beta": 106.11}, "sites": [["Sr", "2a", 0.005, 0.0507, 0.0054], ["Si", "2a", 0.1015, 0.3761, 0.3556], ["Si", "2a", 0.2852, 0.3654, 0.6721], ["Si", "2a", 0.4121, 0.0258, 0.3372], ["Si", "2a", 0.467, 0.3708, 0.9773], ["Si", "2a", 0.5972, 0.0267, 0.649], ["Si", "2a", 0.6548, 0.3805, 0.2811], ["Si", "2a", 0.8419, 0.395, 0.5913], ["N", "2a", 0.0635, 0.3821, 0.532], ["N", "2a", 0.2037, 0.156, 0.3335], ["N", "2a", 0.2471, 0.416, 0.8405], ["N", "2a", 0.3827, 0.1317, 0.6879], ["N", "2a", 0.4524, 0.4619, 0.1411], ["N", "2a", 0.5043, 0.1175, 0.9931], ["N", "2a", 0.6319, 0.1298, 0.3006], ["N", "2a", 0.6644, 0.4986, 0.4406], ["N", "2a", 0.7952, 0.1659, 0.6437], ["N", "2a", 0.872, 0.422, 0.2263]], "relaxed_in": "r²SCAN", "starting_structure": "a calculated one from the Materials Project"}, "ground_state": {"method": "r²SCAN", "program": "dft", "energy_above_hull_meV_per_atom": 16, "magnetic_order": "none"}, "notes_on_the_results": {"notes": ["The direction of the lowest principal value lies 1° from the normal to b and c.", "The conductivity would be 10% higher without four-phonon scattering, and unchanged in the relaxation-time approximation.", "Our own correction for the longest sound waves, which phono3py's mesh samples poorly, gives 4% of the conductivity.", "The grains' walls are taken to scatter every phonon. The conductivity in grains includes 1.1 W/(m K) of tunnelling, which was calculated again with the walls' scattering added to the modes' widths. The values by axis within one grain include tunnelling.", "Tunnelling isn't calculated again for the mean values without four-phonon scattering and with one isotope of each element, but is held at 1.1 W/(m K).", "By the fitted force constants, the lowest optical mode at Γ is 43 cm⁻¹, with 98% of its kinetic energy on Sr; and the lowest mode of the waves that double the cell, at q = (0, 1/2, 0), is 36 cm⁻¹, with 93% of its kinetic energy on Sr. Under 40 cm⁻¹ the fit can be off by tens of cm⁻¹, and can hide a weak instability. A mode can be low because its atoms are heavy, so these shares needn't show which atom is held most loosely.", "A separate calculation of its harmonic spectrum, by frozen waves, found no imaginary mode at its own wavevectors."]}, "run_times": {"this_property": ["Drawing of randomly displaced supercells: 9 s on 4 vCPUs (AMD EPYC).", "r²SCAN single point, 146 runs: from 6 s (108 atoms, 2 k-points) to 43 s (180 atoms, 4 k-points) on 16 vCPUs, summing to 39 min.", "r²SCAN DFPT permittivity and Born charges with their ground state (36 atoms, 24 k-points, further k-points of its own for the field's response): 27 s on 16 vCPUs (AMD EPYC).", "phono3py and FourPhonon, phonon Boltzmann transport with three-phonon scattering and randomly sampled four-phonon processes, after a fit of force constants to given forces (36 atoms, 125 three-phonon q-points): 35 min on 32 vCPUs (AMD EPYC).", "Together these used 29 vCPU-hours."]}}